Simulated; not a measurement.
{"formula": "HfZr2In3", "space_group": "Cmmm", "property": "relaxed structure and formation energy", "method": {"name": "r²SCAN", "program": "dft", "known_error": "On alloys and other crystals with few anions or none in our tests, it missed measured formation enthalpies by 0.05 eV per atom and volumes by 1.5% on average. Its competing phases and elements may have used one too. Put on one zero, their energies agreed within 0.13 meV per atom in nine of ten, but about one magnetic run in fifty ended in another state."}, "notes": ["A learned potential took the relaxation's first steps, and DFT finished it. No distortion of lower symmetry was looked for, except any that an order of spins or orbitals brings, so the crystal may be unstable against one.", "The values with spin–orbit coupling rest on a further run, with no atom moved. All the others leave it out.", "The hull is built from a list of measured and predicted phases of these elements, in the same method. Most of those were relaxed by a learned potential and then loosely by DFT, which in a few left the potential's cell as it was.", "In our tests the cohesive energies of 22 transition metals missed by 0.4 eV per atom on average, and a compound carries its elements' errors in proportion.", "The states at the Fermi level are averaged over about 0.1 eV.", "A label such as In1 counts that element's sites, in the structure's order.", "The formation energy is relative to hcp Hf, ω-Zr (lower in r²SCAN than its usual form) and tetragonal In.", "Our list of phases has no other structure of this formula, so none was compared."], "structure": {"cell": {"a": 4.427, "b": 13.294, "c": 4.431}, "sites": [["Hf", "2a", 0, 0, 0], ["Zr", "4i", 0, 0.3346, 0], ["In", "2c", 0.5, 0, 0.5], ["In", "4j", 0, 0.166, 0.5]], "relaxed_in": "r²SCAN", "before_relaxation": {"source": "a calculated one from the Alexandria database", "space_group": "Cmmm", "cell": {"a": 4.448, "b": 13.34, "c": 4.447}, "sites": [["Hf", "2a", 0, 0, 0], ["Zr", "4i", 0, 0.3347, 0], ["In", "2c", 0.5, 0, 0.5], ["In", "4j", 0, 0.1662, 0.5]]}}, "values": {"formation_energy_eV_per_atom": -0.378, "energy_above_hull_meV_per_atom": 0, "cohesive_energy_eV_per_atom": 4.53, "band_gap_eV": 0.0, "states_at_fermi_level_per_eV_per_atom": 0.57, "unenhanced_sommerfeld_coefficient_mJ_per_K2_per_mol_of_atoms": 1.35, "density_g_per_cm3": 8.98, "volume_Å3_per_atom": 21.73, "magnetic_order": "none", "formation_energy_with_spin_orbit_eV_per_atom": -0.382, "band_gap_with_spin_orbit_eV": 0.0, "states_at_fermi_level_with_spin_orbit_per_eV_per_atom": 0.58, "dimensions_of_bonding": 3, "is_polar": false, "nearest_neighbours_Å": {"Hf–Zr": 3.12, "Zr–In": 3.12, "In–In": 3.13}, "neighbours": {"Hf": "4 Zr at 3.12 Å and 8 In at 3.13 Å [cuboctahedron]", "Zr": "2 Hf at 3.12 Å, 8 In (2 at 3.12, 4 at 3.13 and 2 at 3.15 Å) and 2 Zr at 3.16 Å [cuboctahedron]", "In1": "4 Zr at 3.12 Å, 4 In at 3.13 Å and 4 Hf at 3.13 Å [cuboctahedron]", "In2": "4 In (2 at 3.13 and 2 at 3.14 Å), 2 Hf at 3.13 Å and 6 Zr (4 at 3.13 and 2 at 3.15 Å) [cuboctahedron]"}, "lowest_mixture_of_other_formulas": [{"formula": "HfZrIn2", "space_group": "P4/mmm", "share_of_atoms": 0.5, "formation_energy_eV_per_atom": -0.348, "structure_is_from": "Alexandria"}, {"formula": "HfZr5In6", "space_group": "Immm", "share_of_atoms": 0.5, "formation_energy_eV_per_atom": -0.406, "structure_is_from": "Alexandria"}], "energy_above_that_mixture_meV_per_atom": -2}, "notes_on_the_results": {"notes": ["The relaxed crystal is itself among the listed phases, one from Alexandria.", "No lower state came from starting with parallel or opposed spins."]}, "run_times": {"relaxation_and_ground_state": ["The learned potential PET-MAD, first guess at the structure, which DFT may not use (6 atoms): 11 s on 4 vCPUs (AMD EPYC).", "r²SCAN single point, 10 runs: from 9 s (6 atoms, 240 k-points, light settings) to 30 s (12 atoms, 120 k-points, spin-polarised, light settings) on 4 vCPUs (AMD EPYC), summing to 2.8 min.", "r²SCAN single point, 2 runs (12 atoms, spin-polarised, light settings): 16 s (120 k-points) and 19 s (144 k-points) on 16 vCPUs (AMD EPYC).", "r²SCAN relaxation (6 atoms, 288 k-points, 4 steps): 15 s on 4 vCPUs (AMD EPYC).", "r²SCAN single point with band energies (6 atoms, 324 k-points, bands at 286 k-points): 12 s on 16 vCPUs (AMD EPYC).", "r²SCAN single point with density of states (6 atoms, 189 k-points, 1,512-point k-mesh for the density of states): 15 s on 4 vCPUs (AMD EPYC).", "r²SCAN+SOC single point with density of states (6 atoms, 189 k-points, 1,512-point k-mesh for the density of states): 24 s on 16 vCPUs (AMD EPYC).", "Together these used 33 vCPU-minutes."]}}